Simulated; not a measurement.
{"formula": "LaAuSb2", "space_group": "P4/nmm", "property": "the elastic constants, and the bulk, shear and Young's moduli", "method": {"name": "small strains, starting from the crystal as relaxed in BLYP", "program": "our DFT code", "run_in": "BLYP", "as_run": ["Our DFT code strained the relaxed crystal, in BLYP."], "in_general": "The cell is strained slightly along each independent direction, its atoms are relaxed, and the elastic constants are read from the stresses, in the ground state's own method and magnetic order. The moduli are Hill's means for a dense polycrystal at 0 K. They say how a perfect crystal gives at first, and nothing of when it yields or breaks. Our DFT code, VASP or ABINIT gives the forces and stresses, and our own scripts fit the constants to them. Outside our DFT code they also relax the atoms, and they correct VASP's stress for its cutoff."}, "notes": ["Our DFT code strained the relaxed crystal, in BLYP."], "caution": "Some of these results are doubtful; see the notes after them.", "values": {"bulk_modulus_in_GPa": null, "shear_modulus_in_GPa": null, "Young's_modulus_in_GPa": null}, "structure": {"origin_choice": 2, "cell": {"a": 4.578, "c": 10.951}, "sites": [["La", "2c", 0.25, 0.25, 0.2535], ["Au", "2a", 0.75, 0.25, 0], ["Sb", "2b", 0.75, 0.25, 0.5], ["Sb", "2c", 0.25, 0.25, 0.8292]], "relaxed_in": "BLYP", "starting_structure": "a measured one from the Crystallography Open Database"}, "notes_on_the_results": {"notes": ["Stiffness: no reliable result. Two cells with opposite strains lie on average 2.41 meV per atom lower than they would if their stress were linear in the strain, so the stresses give no reliable elastic constants. That happens where a strain of that size tips the atoms towards another arrangement.", "A linear fit to the stresses all the same gives, in GPa, C₁₁ = 88.5, C₁₂ = 31.9, C₁₃ = 40.3, C₃₃ = 69.7, C₄₄ = 9.2, C₆₆ = 25.1 (atoms relaxed under strains of about 2%, x along a and y in the plane of a and b). Hill's mean of those gives a bulk modulus of 52.3 GPa and a shear modulus of 15.9 GPa. These numbers may be far off, and don't count as results."]}, "run_times": {"this_calculation": ["Our DFT code, BLYP relaxation in a fixed cell for the elastic constants, 5 runs (8 atoms, 1,575 k-points): from 16 s (3 steps) to 3.2 min (12 steps) on 16 vCPUs (AMD EPYC), summing to 7.0 min.", "Our DFT code, BLYP single point for the elastic constants (8 atoms, 1,575 k-points): 38 s on 4 vCPUs (Intel Xeon).", "Together these used 1.9 vCPU-hours."]}}